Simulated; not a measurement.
{"formula": "Tl4ErY3S8", "space_group": "R-3m", "property": "relaxed structure and formation energy", "method": {"name": "r²SCAN+rVV10", "program": "our DFT code"}, "notes": ["A learned potential took the relaxation's first steps, and DFT finished it. No distortion of lower symmetry was looked for, except any that an order of spins or orbitals brings, so the crystal may be unstable against one.", "The values with spin–orbit coupling rest on a further run, with no atom moved. All the others leave it out. In our tests on six compounds, our DFT code and VASP differed by 0.01 eV per atom on average in the coupling's effect on the formation energy.", "The hull is built from a list of measured and predicted phases of these elements, in the same method. Most of those were relaxed by a learned potential and then loosely by DFT, which in a few left the potential's cell as it was.", "A label such as Tl1 counts that element's sites, in the structure's order.", "Our list of phases has no other structure of this formula, so none was compared.", "Er is calculated as trivalent, with its 4f electrons held in the core, so their moment and levels are left out. Its PAW file is pslibrary's, regenerated with an added f projector that was set by agreement with VASP.", "Holding 4f in the core leaves false steps in formation energy from one lanthanide to the next. The energy above the hull mostly cancels these steps. A frozen 4f shell overstates the lanthanides' contraction. In our r²SCAN tests against measured cells, insulators' volumes were typically 2% too large with Pr or Nd and 1 to 2% too small with Dy to Tm, against 0.5% too large with Y, La or Lu.", "The gap in r²SCAN+rVV10 is typically 20 to 30% too narrow, by our tests.", "With spin–orbit coupling a gap in r²SCAN+rVV10 is usually too narrow, so it needn't be nearer the real one than the gap without.", "Its values with spin–orbit coupling are our DFT code's without it, plus the changes that VASP finds in r²SCAN, since our DFT code can't add it with our PAW files that hold 4f electrons in the core."], "caution": "Some of these results are doubtful; see the notes after them.", "structure": {"cell": {"a": 7.964, "c": 22.375}, "sites": [["Tl", "3a", 0, 0, 0], ["Tl", "9e", 0.5, 0, 0], ["Er", "3b", 0, 0, 0.5], ["Y", "9d", 0.5, 0, 0.5], ["S", "6c", 0, 0, 0.2335], ["S", "18h", 0.1654, 0.8346, 0.5664]], "relaxed_in": "r²SCAN+rVV10", "before_relaxation": {"source": "a calculated one from the Alexandria database", "space_group": "R-3m", "cell": {"a": 8.053, "c": 22.56}, "sites": [["Tl", "3a", 0, 0, 0], ["Tl", "9e", 0.5, 0, 0], ["Er", "3b", 0, 0, 0.5], ["Y", "9d", 0.5, 0, 0.5], ["S", "6c", 0, 0, 0.2328], ["S", "18h", 0.1655, 0.8345, 0.5658]]}}, "values": {"formation_energy_eV_per_atom": -1.737, "energy_above_hull_meV_per_atom": 0, "band_gap_eV": 1.67, "density_g_per_cm3": 6.11, "volume_Å3_per_atom": 25.6, "magnetic_order_without_4f_moments": "none", "formation_energy_with_spin_orbit_eV_per_atom": -1.705, "band_gap_with_spin_orbit_eV": 1.54, "dimensions_of_bonding": 3, "is_polar": false, "nearest_neighbours_Å": {"Er–S": 2.72, "Y–S": 2.74, "Tl–S": 3.21}, "neighbours": {"Tl1": "6 S at 3.22 Å [TlS₆ octahedron, angles 77 to 103°]", "Tl2": "6 S at 3.21 Å [TlS₆ octahedron, angles 76 to 104°]", "Er": "6 S at 2.72 Å [ErS₆ octahedron, angles 87 to 93°]", "Y": "6 S (2 at 2.74 and 4 at 2.75 Å) [YS₆ octahedron, angles 86 to 94°]", "S1": "3 Y at 2.74 Å and 3 Tl at 3.21 Å", "S2": "1 Er at 2.72 Å, 2 Y at 2.75 Å and 3 Tl (2 at 3.21 and 1 at 3.22 Å)"}, "shortest_distances_of_other_pairs_Å": {"Tl–Tl": 3.98, "Er–Y": 3.98, "Y–Y": 3.98}, "lowest_mixture_of_other_formulas": [{"formula": "TlYS2", "space_group": "R-3m", "share_of_atoms": 0.75, "formation_energy_eV_per_atom": -1.736, "structure_is_from": "the Materials Project"}, {"formula": "TlErS2", "space_group": "R-3m", "share_of_atoms": 0.25, "formation_energy_eV_per_atom": -1.74, "structure_is_from": "the Materials Project"}], "energy_above_that_mixture_meV_per_atom": 0}, "notes_on_the_results": {"notes": ["Through its 6 S, Tl1 shares edges with 6 Tl and 6 Y, and corners with 6 Er. Through its 6 S, Tl2 shares edges with 6 Tl, 2 Er and 4 Y, and corners with 6 Y. Through its 6 S, Er shares edges with 6 Tl and 6 Y, and corners with 6 Tl. Through its 6 S, Y shares edges with 6 Tl, 2 Er and 4 Y, and corners with 6 Tl.", "The formation energy is relative to hcp Tl, hcp Er (taken without spin, though weak 5d moments would lower that metal by about 20 meV per atom in r²SCAN with 4f frozen), hcp Y (ferromagnetic in r²SCAN+rVV10, unlike the real metal; the moments lower that metal by about 40 meV per Y atom) and orthorhombic S₈.", "No moments survive from a start with parallel spins.", "Whether the band gap is direct is left open, since the calculated cell is nearly 4 copies of a smaller one, whose bands it folds together.", "In VASP's r²SCAN, the gap with spin–orbit coupling is 1.59 eV, against 1.73 eV without it. Its band edges weren't searched for again with spin–orbit coupling, so its gap with that may be too wide."], "on_the_method": {"known_error": "On compounds with a large volume per atom in our tests, it missed measured formation enthalpies by 0.06 eV per atom and volumes by 1.7% on average. Its competing phases and elements may have used any of our builds. Put on one zero, their energies agreed within 0.13 meV per atom in nine of ten, but about one magnetic run in fifty ended in another state."}}, "run_times": {"relaxation_and_ground_state": ["The learned potential PET-OMat, first guess at the structure, which DFT may not use (16 atoms): 8 s on 4 vCPUs (Intel Xeon).", "Our DFT code, r²SCAN+rVV10 single point (16 atoms, 25 k-points, spin-polarised): 24 s on 4 vCPUs (Intel Xeon).", "Our DFT code, r²SCAN+rVV10 relaxation, 2 runs (16 atoms): 8 s (100 k-points, 2 steps) and 9 s (25 k-points, 5 steps) on 16 vCPUs (Intel Xeon).", "Our DFT code, r²SCAN+rVV10 single point with band energies (16 atoms, 25 k-points, bands at 38 k-points): 10 s on 16 vCPUs (Intel Xeon).", "Our DFT code, r²SCAN+rVV10 single point with band energies (16 atoms, 25 k-points, bands at 6 k-points): 12 s on 4 vCPUs (Intel Xeon)."]}}